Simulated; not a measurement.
{"formula": "In3GaAs4", "space_group": "P-43m", "property": "barrier to an ion's migration", "of": {"ion": "In", "charge": 3, "mechanism": "interstitial", "path": "the easiest"}, "method": {"name": "r²SCAN+rVV10 in a supercell, on paths from nudged elastic bands in the learned potential PET-MAD", "program": "The DFT code, with UPET 0.3.1 and ASE 3.30 for the paths", "known_error": "For insulators' own interstitials we have compared only four barriers with measurements, and plain r²SCAN was 0.2 to 0.4 eV too low for F in three fluorites, and 0.06 for Ag in AgBr."}, "notes": ["The barrier is the least energy, above the lowest form of one isolated interstitial, at which the hops that were found join into an endless path. The energy to make the interstitial, its binding to other defects, and zero-point motion are left out.", "The potential's own values and the hops' lengths come from structures that the learned potential PET-MAD relaxed and DFT didn't. The potential was trained on r²SCAN, and has no notion of charge.", "The search follows a limited number of forms and hops, and can miss a lower path.", "Fixed settings of the search for hops, unless a run says otherwise: BFGS relaxes the defect's forms to 0.015 eV/Å or for 150 steps, whichever comes first. A band starts with 5 to 9 images between its ends, and has springs of 1 eV/Å² and the improved tangent. FIRE moves it to 0.3 eV/Å or for 25 steps, and then, with its top image climbing and looser limits for the others, to 0.04 eV/Å or for 80 steps. A band that passes a resting place is split there. A top image that hasn't settled is then moved on its own, by BFGS. A hop is given up if its ends relax to other places, if over 0.12 eV/Å is left on its top image, or if an atom jumps over 2.2 Å between images. In a larger cell BFGS relaxes each form and saddle to 0.01 eV/Å or for 110 steps, with a saddle kept from moving along its band. Any band still running 120 minutes into the search is stopped, and so is any relaxation at 180 minutes.", "Fixed settings of DFT's correction of a hop: it takes up to 10 quasi-Newton steps, which start from the potential's force constants and move no atom over 0.2 Å. They end once the next is predicted to change the energy by under 0.02 eV, or 0.06 after the last that is allowed, and that change is added. A saddle whose first forces reach 0.15 eV/Å (rms) is also tested by a step off it, if any step is left."], "caution": "Some of these results are doubtful; see the notes after them.", "structure": {"cell": {"a": 5.973}, "sites": [["In", "3c", 0, 0.5, 0.5], ["Ga", "1a", 0, 0, 0], ["As", "4e", 0.2395, 0.2395, 0.2395]], "relaxed_in": "r²SCAN+rVV10", "starting_structure": "an ordered model of a disordered alloy, made by putting other elements into a structure from the Materials Project or the Crystallography Open Database and relaxing it with the learned potential PET-OMat"}, "values": {"barrier_eV": 0.73, "path_crosses_the_crystal": "in all three directions", "hops_calculated_in_DFT": [{"between": "form B and form C", "length_Å": 2.56, "direction": "along ⟨111⟩", "saddle_above_the_lowest_form_eV": 0.73}, {"between": "form C and form C", "atoms_move_by_Å": [2.58, 2.58], "saddle_above_the_lowest_form_eV": 1.07}], "energy_above_the_lowest_form_eV": {"form B": 0.0, "form A": 0.11, "form C": 0.48}, "neighbours_of_the_moving_ion": {"at_the_limiting_saddle": "3 As at 2.57 to 2.61 Å, 1 Ga at 2.87 Å and 2 In at 2.88 Å", "nearest_other_atom_there": "In at 3.65 Å", "nearest_As_there_had_they_not_moved": "2.46 to 2.52 Å"}, "by_the_learned_potential_alone": {"barrier_without_size_correction_eV": 0.98, "energies_along_the_limiting_hop_without_size_correction_eV": [0.09, 0.27, 0.77, 0.98, 0.76, 0.32, 0.22], "limiting_hop_bows_by_Å": 0.0}}, "ground_state": {"method": "r²SCAN+rVV10", "program": "dft", "energy_above_hull_meV_per_atom": 15, "magnetic_order": "none"}, "notes_on_the_results": {"notes": ["The supercell has 64 atoms and repeats every 11.9 Å, with the crystal's lattice held. The interstitial is made by adding In³⁺, against a uniform background charge, so no polaron goes with it. The crystal's gap is too narrow to tell whether the interstitial keeps that charge, or passes some of it to the bands.", "As the potential relaxes it in this supercell, without DFT, the interstitial can rest in several forms. Form A is at (0.50, 0.50, 0.50), with 4 As at 2.78 Å and 6 In at 3.12 Å. Form B, which is 0.09 eV higher, is at (0.00, 0.00, 0.50), with 4 As at 2.66 Å, 2 Ga at 3.12 Å and 4 In at 3.15 Å. Form C, which is 0.22 eV higher, is at (0.25, 0.25, 0.75), with 1 Ga at 2.77 Å, 3 In at 2.85 Å and 6 As at 2.97 to 3.10 Å.", "The barrier isn't corrected for the strain between the defect and its periodic copies, which is often worth 0.1 eV. The potential's correction, from a cell of 256 atoms (20.7 Å), wasn't applied, since the potential is too far from r²SCAN+rVV10 here.", "On the potential's interstitial and saddle, r²SCAN+rVV10 found forces of 0.16 eV/Å (rms). Relaxing them in r²SCAN+rVV10 moved atoms by up to 0.16 Å. That took 1 step for the interstitial and 1 step for the saddle.", "In the supercell the potential has 0.98 eV for the saddle that limits its own easiest path, and on the same structures, with no atom moved, a second potential, PET-OMat, has 1.14 eV.", "The remaining notes are on the crystal's structure and ground state.", "In r²SCAN+rVV10, a gap as narrow as this crystal's is often half the real one, or less."]}, "run_times": {"this_property": ["The learned potential PET-MAD, relaxations and nudged elastic bands for an interstitial's hops (65 atoms, at least 4 paths, minima and saddles relaxed again with 257 atoms): 3.0 min on 16 vCPUs (AMD EPYC).", "The learned potential PET-MAD, finite-difference Hessian to precondition DFT's steps, 5 runs (65 atoms): 52 to 58 s each on 4 vCPUs (AMD EPYC), summing to 4.7 min.", "r²SCAN+rVV10 single point, 5 runs (65 atoms, 4 k-points, charged cell): 42 s to 4.4 min each on 4 vCPUs, summing to 7.5 min.", "r²SCAN+rVV10 single point, 7 runs (65 atoms, 4 k-points, charged cell): 16 to 23 s each on 16 vCPUs (AMD EPYC), summing to 2.3 min.", "Together these used 2.2 vCPU-hours."]}}